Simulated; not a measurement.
{"formula": "LaPd2Al5", "space_group": "Immm", "property": "Bader charges", "method": {"name": "r²SCAN, with Bader's analysis of the density", "program": "our DFT code", "known_error": "In our tests on over 100 crystals, our DFT code's and VASP's mean charges of an element differed by 0.01 e in the median, and by about 0.3 e at most, in perchlorates, where our DFT code's match a calculation with all the electrons."}, "notes": ["Sites are numbered by element in the order of the structure's list, and are given only where an element's atoms differ by 0.05 e or more.", "A Bader charge is not an oxidation state: in a salt it's usually smaller, and in an alloy it also counts how the atoms share the space.", "Our own script averages the atoms' charges, and gives any maximum of the density on a bond between two like atoms of a non-metal or metalloid to those atoms.", "Electrons between the atoms, as in an electride, count as an atom's unless the density has a maximum there."], "structure": {"cell": {"a": 4.135, "b": 7.241, "c": 9.926}, "sites": [["La", "2a", 0, 0, 0], ["Pd", "4j", 0.5, 0, 0.2595], ["Al", "2d", 0.5, 0, 0.5], ["Al", "8l", 0, 0.1882, 0.3495]], "relaxed_in": "r²SCAN", "starting_structure": "a calculated one, made by putting other elements into a structure from the Materials Project or the Crystallography Open Database and relaxing it with the learned potential PET-OMat"}, "values": {"mean_charges_e": {"La": 1.5, "Pd": -3.49, "Al": 1.1}, "charges_of_unlike_sites_e": {"Al1": 1.24, "Al2": 1.06}, "mean_basin_volumes_Å3": {"La": 22.9, "Pd": 32.8, "Al": 12.0}}, "ground_state": {"method": "r²SCAN", "program": "our DFT code", "energy_above_hull_meV_per_atom": 0, "magnetic_order": "none"}, "run_times": {"this_property": ["Our DFT code, r²SCAN single point with Bader charges (8 atoms, 576 k-points): 24 s on 4 vCPUs (AMD EPYC)."]}}